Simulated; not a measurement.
{"material": "amorphous Ti₈₅Pb₁₅ oxide", "nominal_atomic_percent": {"O": 64.91, "Pb": 5.26, "Ti": 29.82}, "how_its_cells_were_made": "The learned potential PET-MAD-S 1.6 cooled 6 melts of about 101 atoms (starting temperature 3000 to 3200 K) at 67 to 71 K/ps, with its pressure corrected to DFT's, to 45% of their starting temperature, and then to 300 K in a few ps. VASP, in r²SCAN+rVV10 without spin, then relaxed each glass's atoms and volume at 0 K. Springs kept the hot anions from pairing. So fast a quench leaves more disorder than a real glass has, and the composition may really crystallise or unmix.", "cell": "Number 3 of 6. One cell's values scatter about the glass's.", "atoms_in_the_cell": {"O": 66, "Pb": 6, "Ti": 30}, "structure": {"method": "A learned potential's quench, last relaxed in r²SCAN+rVV10 by our DFT code.", "cubic_cell_side_angstrom": 10.815, "positions_angstrom": {"O": [[0.24, 0.76, 8.65], [5.9, 1.05, 6.66], [8.13, 1.46, 9.36], [0.63, 7.42, 3.79], [8.2, 3.99, 10.27], [1.68, 5.42, 2.17], [10.28, 9.86, 5.1], [2.4, 8.29, 5.85], [7.2, 4.01, 3.08], [8.08, 8.52, 3.58], [9.56, 9.19, 9.22], [3.7, 2.33, 0.8], [8.49, 3.69, 5.51], [3.94, 6.41, 7.43], [8.9, 2.16, 1.82], [8.14, 6.12, 6.28], [2.53, 8.04, 1.8], [4.13, 7.13, 3.77], [0.52, 8.55, 0.02], [10.15, 4.46, 1.8], [7.25, 10.68, 0.59], [8.09, 8.95, 6.47], [1.07, 5.26, 7.56], [7.09, 3.22, 7.83], [10.76, 3.37, 10.13], [5.47, 7.69, 5.69], [3.83, 10.54, 5.25], [4.62, 9.4, 7.61], [2.13, 2.3, 9.4], [5.22, 1.68, 9.39], [0.22, 6.04, 10.4], [2.76, 3.07, 6.81], [5.66, 0.7, 2.82], [10.48, 7.5, 6.56], [1.46, 0.26, 6.33], [1.72, 9.11, 8.26], [5.36, 4.2, 9.91], [6.71, 6.56, 3.43], [10.08, 7.18, 1.7], [8.8, 0.92, 6.0], [5.45, 8.78, 2.21], [0.46, 4.47, 4.54], [4.22, 2.33, 4.34], [0.35, 2.57, 6.59], [6.8, 10.05, 8.73], [0.79, 1.97, 1.44], [2.83, 5.3, 5.27], [6.67, 2.14, 4.61], [0.38, 10.03, 2.42], [3.35, 0.58, 8.06], [1.83, 0.12, 10.56], [4.35, 10.37, 10.74], [4.26, 4.38, 2.5], [8.54, 0.23, 3.16], [4.36, 6.23, 0.8], [6.41, 9.95, 4.8], [9.15, 6.61, 8.98], [6.67, 2.64, 0.91], [8.14, 8.15, 0.54], [7.74, 5.7, 1.22], [9.07, 5.96, 3.69], [9.99, 0.34, 0.2], [6.84, 7.44, 8.12], [5.81, 4.72, 5.17], [0.12, 1.5, 3.95], [2.54, 4.58, 10.61]], "Pb": [[2.26, 6.7, 9.02], [3.67, 10.23, 2.09], [2.29, 2.92, 3.12], [5.77, 8.33, 10.7], [9.57, 4.33, 8.33], [4.8, 4.23, 7.44]], "Ti": [[5.5, 3.64, 3.77], [0.49, 1.62, 10.41], [8.31, 9.92, 4.64], [7.21, 1.07, 1.92], [9.67, 7.6, 10.47], [3.51, 1.13, 10.25], [7.72, 5.18, 4.75], [5.27, 0.79, 4.73], [6.86, 2.92, 9.71], [10.66, 1.0, 5.63], [3.37, 6.4, 2.27], [0.0, 5.57, 3.22], [8.74, 7.4, 7.35], [6.32, 8.67, 7.06], [2.98, 9.96, 6.77], [7.58, 2.29, 6.2], [0.65, 9.88, 9.44], [1.81, 1.74, 7.68], [10.27, 0.92, 2.25], [3.68, 6.86, 5.69], [0.73, 4.64, 0.45], [8.21, 7.07, 2.22], [4.19, 4.22, 0.47], [0.54, 8.38, 5.34], [5.38, 0.3, 8.21], [8.18, 3.9, 1.38], [8.35, 10.65, 9.93], [1.49, 4.3, 6.16], [0.73, 8.38, 1.93], [5.94, 8.14, 3.83]]}}, "density": {"method": "The volume that VASP's r²SCAN+rVV10 gave after the learned potential's quench.", "known_error": "It was 4% from the measured density (root mean square) in 45 oxide glasses and dense films.", "g_per_cm3": 4.9}, "thermal_conductivity": {"method": "Calculated by the harmonic theory of Allen and Feldman, in r²SCAN+rVV10 without spin, by our plane-wave PAW DFT code. That relaxed the cell's atoms again at its volume, to 0.003 eV/Å, and found its force constants by perturbation theory, at 500 eV and Γ. They were interpolated to 4×4×4 wavevectors, with the long-ranged forces of the Born charges. A mode's diffusivity sums its couplings to the others by the heat flux, and we gave that sum's delta function a Gaussian's standard deviation of 1.1 meV, which is four spacings of the lower half of the modes. The modes have Bose–Einstein statistics, and the structure is frozen at every temperature. Anharmonicity, the long free paths of sound waves, any electrons' heat and a film's interfaces are left out.", "known_error": "It usually reads low, and it failed its check on films. For about 55 bulk oxide glasses at room temperature, it gave a median 0.8 of the measured value, and 0.65 to 1.1 for eight in ten. About a quarter of those were measured as diffusivities, which we multiplied by our own heat capacities. For 19 oxide and nitride films the median was 0.8 too, but that range was 0.5 to 1.6, and it predicted the changes between one laboratory's films no better than assuming none. In–Zn and In–Ga–Zn oxides read 0.45 to 0.75, and no oxide of Hf or Zr could be checked. Other temperatures are nearly unchecked, and the cold values can be much lower still, as Si₃N₄'s was at 100 K.", "cautions": ["Some of these results are doubtful; see the notes after them."], "at_300_k_w_per_m_k": 0.974, "along_x_y_and_z_at_300_k_w_per_m_k": [0.955, 1.01, 0.956], "by_temperature_w_per_m_k": {"100 K": 0.429, "150 K": 0.637, "200 K": 0.788, "250 K": 0.897, "300 K": 0.974, "400 K": 1.07, "500 K": 1.13, "600 K": 1.16}, "notes_on_the_results": {"cautions": ["In this cell, some interpolated modes away from Γ are imaginary, and are left out."]}}, "dielectric_response": {"method": "Perturbation theory in r²SCAN+rVV10 by our DFT code, on a shifted 2×2×2 mesh, with the ions' part from the harmonic modes at Γ. One soft mode can dominate that part in a cell.", "known_error": "These weren't themselves checked against measurements. In 356 oxide cells both constants were a median 2% above those of a method in VASP, whose static constant erred by about 25% against measured oxides. That one was 1.6 to 1.8 times too high for five of nine films with much La or Zr, and only 0.4 to 0.6 of the four highest measured constants, those of Nb₂O₅, SrTa₂O₆, LaLuO₃ and a bismuth borate.", "electronic_dielectric_constant": 5.46, "static_dielectric_constant": 30.6, "mean_born_charges_e": {"O": -2.68, "Pb": 3.45, "Ti": 5.21}}, "run_times": ["r²SCAN+rVV10 relaxation, perturbation theory with a field and Allen–Feldman sums in our DFT code (102 atoms): 717 s on 16 vCPUs (AMD EPYC)."]}